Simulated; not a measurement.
{"formula": "BiCuO2", "space_group": "P2_1/m", "property": "point defect", "of": {"defect": "Bi vacancy"}, "method": {"name": "HSE06 supercell at one k-point, with the atoms held where r²SCAN+rVV10 left them after a search in PBEsol, and corrected for its size", "program": "VASP 6.6.1, with our DFT code for the band gap and the permittivities, and pydefect 0.10.1 for the correction", "known_error": "This sort of defect wasn't checked systematically, but donors' levels deeper than 0.1 eV were 0.3 eV from measured ones on average, and anion vacancies' 0.5 eV; it binds localised holes less deeply than our study in r²SCAN, by up to 2 eV in the widest gaps."}, "notes": ["Charges from +1 to −3 were calculated, in a supercell of 64 atoms whose images lie 9.7 Å apart. There, at one mean-value k-point, away from Γ, VASP relaxed 30 defect structures with PBEsol, and then, with r²SCAN+rVV10, the best at each charge that the defect held. A relaxation stops, often at its first step in the second functional, once it is predicted to gain under 4 meV more in the first or 8 meV in the second, and that gain is counted. One that runs out of steps may have up to 50 meV left. The size correction (after Kumagai and Oba) uses a static permittivity of 7 to 37 by axis.", "At a charge of −1 or above, the vacancy's holes can bond the anions around it in many ways. So further starting structures brought those anions together, or moved one towards the empty site. The most promising new structures, if any, were also relaxed in r²SCAN+rVV10, and count where it finds them clearly lower. A still lower one isn't ruled out.", "The remaining notes are on the crystal's structure and ground state.", "r²SCAN binds monovalent Cu in oxides too weakly against divalent Cu and the metal, by about 0.1 eV for each Cu atom in our test against measurement. So it makes Cu₂O unstable against CuO and Cu, though the real one is stable.", "r²SCAN+rVV10 puts Cu's and Ag's filled d levels too high, so such a compound's gap is typically 0.8 to 1.5 eV too narrow, and can close."], "caution": "Some of these results are doubtful; see the notes after them.", "structure": {"cell": {"a": 6.019, "b": 3.559, "c": 6.624, "beta": 117.71}, "sites": [["Bi", "2e", 0.0864, 0.25, 0.2723], ["Cu", "2e", 0.4667, 0.25, 0.8393], ["O", "2e", 0.1248, 0.25, 0.6964], ["O", "2e", 0.7994, 0.25, 0.9205]], "relaxed_in": "r²SCAN+rVV10", "starting_structure": "a calculated one from the Materials Project"}, "values": {"host_band_gap_eV": 1.83, "stable_charges": [0, -1, -2, -3], "further_charges_may_be_stable": true, "transition_levels": [{"charges": "0/-1", "above_valence_band_eV": null, "below_conduction_band_eV": null}, {"charges": "-1/-2", "above_valence_band_eV": 0.35, "below_conduction_band_eV": 1.48}, {"charges": "-2/-3", "above_valence_band_eV": 0.59, "below_conduction_band_eV": 1.24}]}, "ground_state": {"method": "r²SCAN+rVV10", "program": "our DFT code", "energy_above_hull_meV_per_atom": 63, "magnetic_order": "none"}, "notes_on_the_results": {"notes": ["VASP then ran HSE06 on three of the defect's structures and on the perfect cell, with the atoms held. Those are the states that were stable in r²SCAN or might become so, and the hybrid hasn't tested any other charge. The valence-band top is the perfect cell's highest level, moved by r²SCAN's step from its k-point to the true top, and the gap of 1.8 eV is HSE06's by our DFT code. These values leave out spin–orbit coupling, which narrows the ground state's gap by 0.07 eV.", "As the Fermi level rises through the gap, the defect's charge goes from 0 to −1, then −2, then −3. (0/−1) isn't settled: at a charge of 0, its hole might trap itself in so polar a crystal, and no distortion that would trap it was calculated. (−1/−2) lies 0.35 eV above the valence-band top and 1.48 eV below the conduction-band bottom. (−2/−3) lies 0.59 eV above the valence-band top and 1.24 eV below the conduction-band bottom. It isn't known whether the defect can turn positive.", "Counting from the valence-band top, the study from r²SCAN+rVV10's energies, in the same gap, has (0/−1) not settled; (−1/−2) unsettled at 0.11 eV; (−2/−3) at 0.54 eV. That study's energy at a charge of −2 isn't plain r²SCAN's, whose self-interaction tends to spread a carrier. The trapped hole's energy is taken from its orbital, as calculated in the same structure without that carrier.", "At a charge of −3, its 5 nearest O (at first 2.16 to 2.47 Å away) move by 0.1 to 0.4 Å outwards. At a charge of −2, with one unpaired electron and 62% of the atoms' spin on two Cu, its 5 nearest O (at first 2.16 to 2.47 Å away) move by 0.1 to 0.4 Å outwards. At a charge of −1, its 5 nearest O (at first 2.16 to 2.47 Å away) move by up to 0.3 Å outwards and 0.3 Å inwards, and two O have formed a bond of 1.53 Å.", "At a charge of −1, HSE06 leaves a force of 0.8 eV/Å, net of any in the perfect cell, on an atom, so that state might gain up to some tenths of an eV by relaxing. With self-interaction taken out, the study in r²SCAN traps a hole 0.54 eV from the valence-band top, at a charge of −2. Methods can differ by half an eV or more on such a carrier, even on one structure.", "The study in r²SCAN has these doubts, which the hybrid hasn't tested. With the Fermi level at the valence-band top, Cu on Bi's site and a distant vacancy of Cu together cost 2.2 eV less, so there this vacancy may turn into such a pair.", "The remaining notes are on the crystal's structure and ground state.", "Learned potentials relaxed some other structures of this formula and put them higher, and DFT didn't calculate them, so one may still be lower."]}, "run_times": {"this_property": ["Our DFT code, r²SCAN single point, 2 runs (8 atoms): 7 s (80 k-points) and 12 s (288 k-points) on 4 vCPUs (AMD EPYC).", "Our DFT code, r²SCAN single point with band energies, 3 runs (8 atoms, 80 k-points): from 9 s (bands at 42 k-points) to 17 s (bands at 153 k-points) on 4 vCPUs (AMD EPYC), summing to 35 s.", "Our DFT code, HSE06 single point with band energies (8 atoms, 128 k-points, bands at 2 k-points): 60 s on 16 vCPUs (AMD EPYC).", "Our DFT code, r²SCAN single point with band energies (8 atoms, 150 k-points, bands at 4 k-points): 9 s on 4 vCPUs (AMD EPYC).", "Our DFT code, r²SCAN DFPT Γ-point phonons, permittivity and Born charges with their ground state (8 atoms, 180 k-points, further k-points of its own for the field's response): 44 s on 16 vCPUs (AMD EPYC).", "pydefect, finite-size charge corrections, 44 runs: 2 to 6 s each on 4 vCPUs, summing to 1.9 min.", "Its runs, timed or not, include those on the perfect crystal, and the semilocal search for the defect's structures."]}}